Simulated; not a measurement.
{"formula": "MgTa3Ru4", "space_group": "Pmmm", "property": "relaxed structure and formation energy", "method": {"name": "r²SCAN", "program": "dft", "known_error": "On alloys and other crystals with few anions or none in our tests, it missed measured formation enthalpies by 0.05 eV per atom and volumes by 1.5% on average. Its competing phases and elements may have used any of our builds. Put on one zero, their energies agreed within 0.13 meV per atom in nine of ten, but about one magnetic run in fifty ended in another state."}, "notes": ["A learned potential took the relaxation's first steps, and DFT finished it. No distortion of lower symmetry was looked for, except any that an order of spins or orbitals brings, so the crystal may be unstable against one.", "The values with spin–orbit coupling rest on a further run, with no atom moved and the spins started along c. All the others leave it out.", "The hull is built from a list of measured and predicted phases of these elements, in the same method. Most of those were relaxed by a learned potential and then loosely by DFT, which in a few left the potential's cell as it was.", "In our tests the cohesive energies of 22 transition metals missed by 0.4 eV per atom on average, and a compound carries its elements' errors in proportion.", "The states at the Fermi level are averaged over about 0.1 eV.", "A label such as Ta1 counts that element's sites, in the structure's order.", "The formation energy is relative to hcp Mg, bcc Ta and hcp Ru."], "caution": "Some of these results are doubtful; see the notes after them.", "structure": {"cell": {"a": 3.146, "b": 4.445, "c": 8.823}, "sites": [["Mg", "1a", 0, 0, 0], ["Ta", "1c", 0, 0, 0.5], ["Ta", "2r", 0, 0.5, 0.241], ["Ru", "1f", 0.5, 0.5, 0], ["Ru", "1h", 0.5, 0.5, 0.5], ["Ru", "2s", 0.5, 0, 0.2567]], "relaxed_in": "r²SCAN", "before_relaxation": {"source": "a calculated one from the Alexandria database", "space_group": "Pmmm", "cell": {"a": 3.179, "b": 4.459, "c": 8.882}, "sites": [["Mg", "1a", 0, 0, 0], ["Ta", "1c", 0, 0, 0.5], ["Ta", "2r", 0, 0.5, 0.2415], ["Ru", "1f", 0.5, 0.5, 0], ["Ru", "1h", 0.5, 0.5, 0.5], ["Ru", "2s", 0.5, 0, 0.2563]]}}, "values": {"formation_energy_eV_per_atom": -0.448, "energy_above_hull_meV_per_atom": 36, "cohesive_energy_eV_per_atom": 6.79, "band_gap_eV": 0.0, "states_at_fermi_level_per_eV_per_atom": 0.37, "unenhanced_sommerfeld_coefficient_mJ_per_K2_per_mol_of_atoms": 0.87, "density_g_per_cm3": 13.07, "volume_Å3_per_atom": 15.42, "magnetic_order": "ferromagnetic", "kind_of_order_is_decided_in_this_method": false, "net_moment_μB_per_formula_unit": 0.1, "formation_energy_with_spin_orbit_eV_per_atom": -0.456, "band_gap_with_spin_orbit_eV": 0.0, "states_at_fermi_level_with_spin_orbit_per_eV_per_atom": 0.37, "dimensions_of_bonding": 3, "is_polar": false, "nearest_neighbours_Å": {"Ta–Ru": 2.64, "Mg–Ru": 2.72}, "neighbours": {"Mg": "8 Ru (4 at 2.72 and 4 at 2.76 Å), 4 Ta at 3.08 Å and 2 Mg at 3.15 Å", "Ta1": "8 Ru (4 at 2.66 and 4 at 2.72 Å) and 6 Ta (2 at 3.15 and 4 at 3.19 Å)", "Ta2": "8 Ru (2 at 2.64, 4 at 2.73 and 2 at 2.77 Å), 2 Mg at 3.08 Å and 4 Ta (2 at 3.15 and 2 at 3.19 Å)", "Ru1": "4 Ta at 2.64 Å, 4 Mg at 2.72 Å and 6 Ru (2 at 3.15 and 4 at 3.17 Å)", "Ru2": "8 Ta (4 at 2.72 and 4 at 2.77 Å) and 6 Ru (4 at 3.09 and 2 at 3.15 Å)", "Ru3": "6 Ta (2 at 2.66 and 4 at 2.73 Å), 2 Mg at 2.76 Å and 6 Ru (2 at 3.09, 2 at 3.15 and 2 at 3.17 Å)"}, "lowest_mixture_of_other_formulas": [{"formula": "MgTa2Ru3", "space_group": "P4/mmm", "share_of_atoms": 0.75, "formation_energy_eV_per_atom": -0.479, "structure_is_from": "Alexandria"}, {"formula": "TaRu", "space_group": "P2/m", "share_of_atoms": 0.25, "formation_energy_eV_per_atom": -0.429, "structure_is_from": "our own calculations"}], "energy_above_that_mixture_meV_per_atom": 18}, "notes_on_the_results": {"notes": ["The crystal lies 36 meV per atom above another structure of this formula, one built by analogy with a form of MgRu₄Sn₃, in space group I4/mmm. That structure has a formation energy of −0.485 eV per atom and 15.3 Å³ per atom, and is listed with 8 atoms in its primitive cell. On its own mesh of k-points, that structure's gap is zero in r²SCAN.", "The relaxed crystal is itself among the listed phases, one from Alexandria.", "The magnetic order is undecided, since the lowest states are too close to rank with confidence. DFT often gives a metal weak moments that the real one lacks, so this one's may not be real."]}, "run_times": {"relaxation_and_ground_state": ["The learned potential PET-MAD, first guess at the structure, which DFT may not use (8 atoms): 10 s on 4 vCPUs (Intel Xeon).", "r²SCAN single point, 13 runs: from 4 s (8 atoms, 252 k-points, light settings) to 53 s (16 atoms, 120 k-points, spin-polarised, light settings) on 4 vCPUs, summing to 4.3 min.", "r²SCAN single point, 3 runs (spin-polarised): from 11 s (16 atoms, 128 k-points, light settings) to 45 s (16 atoms, 135 k-points, light settings) on 16 vCPUs (AMD EPYC), summing to 68 s.", "r²SCAN relaxation (8 atoms, 288 k-points, spin-polarised, 5 steps): 23 s on 4 vCPUs (AMD EPYC).", "r²SCAN single point with band energies (8 atoms, 704 k-points, bands at 318 k-points, spin-polarised): 39 s on 4 vCPUs (AMD EPYC 9R45).", "r²SCAN single point with density of states (8 atoms, 180 k-points, 1,440-point k-mesh for the density of states, spin-polarised): 18 s on 4 vCPUs (AMD EPYC 9R45).", "r²SCAN+SOC single point with density of states (8 atoms, 180 k-points, 1,440-point k-mesh for the density of states): 6.5 min on 4 vCPUs (AMD EPYC 9R45).", "Together these used 67 vCPU-minutes."]}}